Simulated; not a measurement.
{"formula": "NH4BPO4F", "space_group": "P2_13", "property": "vacancy", "of": {"defect": "O vacancy", "site": ["O", "12b", 0.0475, 0.7949, 0.8643], "charge": 0}, "method": {"name": "r²SCAN supercell, relaxed in a fixed cell", "program": "dft", "known_error": "In 25 pure metals the vacancy's energy was 0.3 eV from the measured one on average and up to 1.1 eV off, and O's in twelve oxides 0.8 eV and up to 1.9; no alloy or metallic compound was checked, and of magnetic compounds only two oxides, whose O vacancies were 0.3 and 0.9 eV too high."}, "notes": ["It is in a supercell of 96 atoms that repeats every 10.8 Å.", "In the compound the chemical potential of O is at most its element's, and wherever it is lower, the vacancy costs less by as much.", "Only the neutral defect was calculated, though in a crystal with a gap a charged one may cost less.", "An element's sites are numbered in the order in which the structure lists them.", "The remaining notes are on the crystal's structure and ground state.", "The gap in r²SCAN is typically 20 to 30% too narrow, by our tests."], "values": {"formation_energy_with_its_atom_put_in_its_element_eV": 4.23, "the_same_with_no_atom_moved_eV": 6.03, "element_as": "O₂ molecules", "change_of_net_moment_muB": 0.0}, "structure": {"cell": {"a": 7.619}, "sites": [["N", "4a", 0.1187, 0.1187, 0.1187], ["H", "4a", 0.1959, 0.1959, 0.1959], ["H", "12b", -0.0104, 0.151, 0.1424], ["B", "4a", 0.3828, 0.3828, 0.3828], ["P", "4a", 0.8524, 0.8524, 0.8524], ["O", "4a", 0.7391, 0.7391, 0.7391], ["O", "12b", 0.0475, 0.7949, 0.8643], ["F", "4a", 0.4888, 0.4888, 0.4888]], "relaxed_in": "r²SCAN", "starting_structure": "a measured one from the Crystallography Open Database"}, "ground_state": {"method": "r²SCAN", "program": "dft", "energy_above_hull_meV_per_atom": 0, "magnetic_order": "none"}, "notes_on_the_results": {"notes": ["Of the sites that DFT relaxed, the cheapest is O2.", "Relaxing moves the nearest atoms: 1 B by 0.16 Å inwards; 1 P by 0.21 Å inwards. The distances that shorten by 0.4 Å or more, to under 3.6 Å, are 1 B–P from 2.71 to 2.01 Å, 1 O–P from 3.36 to 2.81 Å, 1 O–P from 3.83 to 2.94 Å, 1 B–O from 3.34 to 2.88 Å, 1 B–O from 3.86 to 2.99 Å, 1 H–O from 2.74 to 2.29 Å and 17 more, which may include new bonds. Further out, 2 O move by 0.8 Å.", "The crystal's gap in r²SCAN is 6.62 eV, and the vacancy leaves 2.0 electrons in it, about 0.9 eV above the valence band.", "A learned potential (PET-OMat) gave DFT its first guesses, and found no other low minimum by pushing the atoms around this vacancy. From the undistorted crystal, DFT reached the same energy. Also relaxed: O1 from its first guess, 0.11 eV higher (its largest move is H's 0.56 Å and its highest filled level lies about 1.7 eV above the valence band); O1 from a pushed guess, 0.14 eV higher (its largest move is O's 1.25 Å and its highest filled level lies about 1.5 eV above the valence band)."]}, "run_times": {"this_property": ["The learned potential PET-OMat, relaxations of a supercell with a vacancy (95 atoms, 2 defect positions): 12 min on 16 vCPUs (AMD EPYC).", "r²SCAN relaxation in a fixed cell, 6 runs (2×2×2 k-mesh): from 11 s (95 atoms, 6 steps) to 36 s (96 atoms, 11 steps) on 16 vCPUs (AMD EPYC), summing to 2.7 min.", "r²SCAN single point, 15 runs (95 atoms): from 9 s to 71 s (both of those: 16 k-points) on 16 vCPUs (AMD EPYC), summing to 5.3 min.", "r²SCAN single point, 2 runs (48 atoms): 11 s (16 k-points) and 13 s (32 k-points) on 4 vCPUs (AMD EPYC).", "Together these used 5.5 vCPU-hours.", "Its runs, timed or not, include those on the perfect crystal, but not any shared ones behind its element's energy."]}}